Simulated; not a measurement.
{"formula": "Y2BiSb", "space_group": "I4_1/amd", "property": "Bader charges", "method": {"name": "r²SCAN+rVV10, with Bader's analysis of the density", "program": "our DFT code", "known_error": "In our tests on over 100 crystals, our DFT code's and VASP's mean charges of an element differed by 0.01 e in the median, and by about 0.3 e at most, in perchlorates, where our DFT code's match a calculation with all the electrons."}, "notes": ["A Bader charge is not an oxidation state: in a salt it's usually smaller, and in an alloy it also counts how the atoms share the space.", "Our own script averages the atoms' charges, and gives any maximum of the density on a bond between two like atoms of a non-metal or metalloid to those atoms.", "Electrons between the atoms, as in an electride, count as an atom's unless the density has a maximum there.", "The values leave out spin–orbit coupling."], "values": {"mean_charges_e": {"Y": 1.72, "Bi": -1.68, "Sb": -1.77}, "mean_basin_volumes_Å3": {"Y": 17.1, "Bi": 43.9, "Sb": 43.2}}, "structure": {"origin_choice": 2, "cell": {"a": 6.239, "c": 12.475}, "sites": [["Y", "8e", 0, 0.25, 0.1275], ["Bi", "4a", 0, 0.75, 0.125], ["Sb", "4b", 0, 0.25, 0.375]], "relaxed_in": "r²SCAN+rVV10", "starting_structure": "a calculated one from the Alexandria database"}, "ground_state": {"method": "r²SCAN+rVV10", "program": "our DFT code", "energy_above_hull_meV_per_atom": 2, "magnetic_order": "none"}, "notes_on_the_results": {"notes": ["The remaining notes are on the crystal's structure and ground state.", "Spin–orbit coupling takes the ground state's density of states at the Fermi level from 0.11 to 0.14 per eV per atom."]}, "run_times": {"this_property": ["Our DFT code, r²SCAN+rVV10 single point with Bader charges (8 atoms, 392 k-points): 38 s on 4 vCPUs (Intel Xeon)."]}}